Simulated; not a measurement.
{"formula": "La2ZnO2", "space_group": "I4/mmm", "property": "orbital make-up of the electronic states", "method": {"name": "r²SCAN, with Löwdin's projections of the states", "program": "our DFT code", "known_error": "In our tests on 61 crystals, our DFT code and VASP agreed within 0.05 eV on a centre and 1 point on a share nine times in ten, but another choice of orbitals often changes a share by 10 to 60% of itself, and typically moves a centre by 0.1 eV, or by 0.3 for an early metal's d and 0.7 for a metal's p."}, "notes": ["Our DFT code projects the states on free atoms' orbitals, made orthogonal by Löwdin's method, and our own script averages over energy, so counts and shares are approximate.", "A shell's centre is the mean energy of the middle 80% of its filled states, over all its element's atoms, and its marks are the means around their 10% and 90% points. Its count includes its share of the bonds, so a formally empty shell has one too.", "What a shell has below the lowest energy that is counted, as in the 2s bands of N, O and F, is left out, so its count can be short.", "In our tests against measurement (in arXiv:1505.05245 and arXiv:2007.11150), r²SCAN put the d states of Zn and Cd 1.6 to 3.2 eV too high.", "Energies are from the Fermi level, and states are counted down to −12 eV, or −17 for Zn 3d. A shell may have gaps between its marks, so its centre is a mean and needn't be a level. Weight in a distant band can pull a mark far out, and the centre too.", "Densities of states are of both spins, and are converged to about 5%, except beside narrow peaks and in dips. Those at the Fermi level are averaged over about 0.1 eV, so beside a steep edge they take in its tail.", "The rest of the states lies in shells that aren't named, such as most elements' outer s, or in no orbital, as between the atoms. Most metals' empty p shells aren't projected on, so their neighbours' counts and shares take in part of that weight.", "The d shell of La is wide enough to take in part of the neighbours' states, so its weight in the filled states and at the Fermi level can be too high.", "The f shell of La is empty in the free atom, so its count is mixed in from other states, and its weight in the filled states and at the Fermi level depends much on the projection."], "structure": {"cell": {"a": 4.151, "c": 12.72}, "sites": [["La", "4e", 0, 0, 0.3431], ["Zn", "2a", 0, 0, 0], ["O", "4d", 0, 0.5, 0.25]], "relaxed_in": "r²SCAN", "starting_structure": "a calculated one from the Alexandria database"}, "values": {"filled_shells": {"La 5d": {"electrons_per_atom": 1.5, "centre_eV": -3.98, "lower_mark_eV": -5.6, "upper_mark_eV": -0.5}, "La 4f": {"electrons_per_atom": 0.2, "centre_eV": -3.72, "lower_mark_eV": -5.4, "upper_mark_eV": -0.3}, "Zn 3d": {"electrons_per_atom": 10.0, "centre_eV": -7.51, "lower_mark_eV": -7.6, "upper_mark_eV": -7.4}, "O 2p": {"electrons_per_atom": 4.7, "centre_eV": -5.0, "lower_mark_eV": -5.6, "upper_mark_eV": -4.1}}, "states_at_the_fermi_level_per_eV_per_atom": 0.5, "mean_states_per_eV_per_atom_in_ranges_from_the_fermi_level": {"−1.5 to 0 eV": 0.27, "−0.3 to 0 eV": 0.3, "0 to 0.3 eV": 0.68, "0 to 1.5 eV": 0.51}, "shares_at_the_fermi_level_percent": {"La 5d": 49, "La 4f": 11, "O 2p": 7, "the rest": 33}, "states_at_the_fermi_level_per_eV_per_atom_of_its_element": {"La 5d": 0.61, "La 4f": 0.14, "Zn 3d": 0.003, "O 2p": 0.085}}, "ground_state": {"method": "r²SCAN", "program": "our DFT code", "energy_above_hull_meV_per_atom": 92, "magnetic_order": "none"}, "notes_on_the_results": {"notes": ["Within 1.5 eV of the Fermi level the density of states, per eV and atom and averaged over about 0.1 eV, is highest (0.91) at +0.45 eV. It stays above half of that from −0.03 to +0.68 eV. Unaveraged, it is under 0.002, as in a gap or a very light band, from about −3.13 to −1.13 eV."]}, "run_times": {"this_property": ["Our DFT code, r²SCAN single point with density of states (5 atoms, 9×9×9 k-mesh, 17×17×17 k-mesh for the density of states): 18 s on 16 vCPUs (AMD EPYC)."]}}